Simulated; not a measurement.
{"formula": "C16H16Au2Cl4CuN10", "space_group": "C2/m", "property": "band gap and magnetic moments under pressure", "method": {"name": "r²SCAN+rVV10, from cells of slightly less and more volume with the shape and atoms relaxed, at 0 K", "program": "dft", "known_error": "In our tests of r²SCAN on nine mostly stiff crystals without moments, the gap's dE/d ln V was on average 1.0 eV from the measured one and its dE/dP 7 meV per GPa, though a soft crystal's error per GPa can be many times that, and those tests say nothing of a magnet's slopes."}, "notes": ["The slopes leave out spin–orbit coupling, which can change them.", "The remaining notes are on the crystal's structure and ground state.", "Without a U, the gap in r²SCAN+rVV10 of a compound with moments on an open d shell can be several times too narrow.", "r²SCAN+rVV10 can choose the wrong magnetic order, or give one to a crystal that really has none."], "caution": "Some of these results are doubtful; see the notes after them.", "structure": {"cell": {"a": 18.907, "b": 6.727, "c": 13.49, "beta": 131.52}, "sites": [["Cu", "2a", 0, 0, 0], ["Au", "4i", 0.3, 0, 0.4861], ["C", "4i", 0.0144, 0, 0.6609], ["C", "4i", 0.1128, 0, 0.7243], ["C", "4i", 0.1745, 0, 0.302], ["C", "4i", 0.1989, 0, 0.0325], ["C", "4i", 0.2959, 0, 0.0904], ["C", "4i", 0.4246, 0, 0.668], ["C", "8j", 0.0809, 0.3972, 0.0711], ["N", "4g", 0, 0.2964, 0], ["N", "4i", 0.1036, 0, 0.1939], ["N", "4i", 0.121, 0, 0.9854], ["N", "4i", 0.1919, 0, 0.7769], ["N", "4i", 0.4973, 0, 0.775], ["H", "4i", 0.0309, 0, 0.4465], ["H", "4i", 0.299, 0, 0.0125], ["H", "8j", 0.0011, 0.1319, 0.3092], ["H", "8j", 0.1465, 0.3156, 0.1289], ["H", "8j", 0.1682, 0.3687, 0.8476], ["Cl", "4i", 0.2292, 0, 0.5747], ["Cl", "4i", 0.3746, 0, 0.4038]], "relaxed_in": "r²SCAN+rVV10", "starting_structure": "a measured one from the Crystallography Open Database"}, "values": {"gap_slope_with_pressure_meV_per_GPa": null, "gap_slope_with_log_volume_eV": null, "least_direct_gap_slope_with_log_volume_eV": null, "log_moment_slope_with_log_volume": null, "hydrostatic_bulk_modulus_GPa": null}, "ground_state": {"method": "r²SCAN+rVV10", "program": "dft", "energy_above_hull_meV_per_atom": 392, "band_gap_eV": 1.92, "band_gap_with_spin_orbit_eV": 1.91, "magnetic_order": "antiferromagnetic"}, "notes_on_the_results": {"notes": ["Under pressure the cell has a strain that costs next to nothing, so no slope is given.", "Its elastic constants didn't settle whether the structure is mechanically stable, and these results are for it with its symmetry kept."]}, "run_times": {"this_property": ["r²SCAN+rVV10 relaxation in a fixed cell, 7 runs (98 atoms, 40 k-points, spin-polarised): from 1.9 min (2 steps) to 7.5 min (17 steps) on 16 vCPUs (AMD EPYC), summing to 43 min."]}}